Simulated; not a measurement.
{"formula": "Li3Cd2PtO6", "space_group": "C2/m", "property": "magnetic ground state among collinear orders", "method": {"name": "r²SCAN", "program": "dft", "known_error": "On oxides and halides that come out as metals without a U in our tests, it told rightly whether a magnet has a net moment or is an antiferromagnet in 25 of 44, and gave moments to 32 of 38 that have no magnetic order. Its competing phases and elements may have used any of our builds. Put on one zero, their energies agreed within 0.13 meV per atom in nine of ten, but about one magnetic run in fifty ended in another state."}, "notes": ["The moments are spins alone, and a site's is that within a sphere whose radius is about 0.4 of its atom's shortest bond.", "A label such as O1 counts that element's sites, in the structure's order.", "The values with spin–orbit coupling rest on a further run, with no atom moved and the spins started along c. All the others leave it out.", "Without a U, r²SCAN can turn an insulating oxide or halide with moments into a metal.", "The magnetic orders were compared without spin–orbit coupling, which is strong on Pt, and can change which is lowest.", "r²SCAN can give a metal moments that are too large, or that the real one lacks, and can choose the wrong order."], "caution": "Some of these results are doubtful; see the notes after them.", "values": {"magnetic_order": "ferromagnetic", "kind_of_order_is_decided_in_this_method": false, "net_moment_μB_per_formula_unit": 1.0, "magnetisation_T": 0.088, "site_moments_μB": {"Pt": 0.31, "O1": 0.09, "O2": 0.1}, "spin_polarisation_at_fermi_level_percent": -89, "with_spin_orbit": {"sizes_of_spin_moments_μB": {"Pt": 0.17}, "net_spin_moment_μB_per_formula_unit": 0.55}, "without_it_on_the_same_k_points": {"sizes_of_spin_moments_μB": {"Pt": 0.31}, "net_spin_moment_μB_per_formula_unit": 0.99}, "list_of_orders": [{"order": "parallel spins", "energy_meV_per_magnetic_atom": 0}, {"order": "spins opposed in all of the Pt–Pt pairs at 5.14 Å", "energy_meV_per_magnetic_atom": 6.2}, {"order": "no moments", "energy_meV_per_magnetic_atom": 38}]}, "structure": {"cell": {"a": 5.484, "b": 9.874, "c": 5.135, "beta": 109.12}, "sites": [["Li", "2a", 0, 0, 0], ["Li", "4g", 0, 0.3672, 0], ["Cd", "4h", 0, 0.1709, 0.5], ["Pt", "2d", 0, 0.5, 0.5], ["O", "4i", 0.2729, 0, 0.7354], ["O", "8j", 0.2179, 0.3573, 0.7432]], "relaxed_in": "r²SCAN", "starting_structure": "a calculated one from the Alexandria database"}, "ground_state": {"method": "r²SCAN", "program": "dft", "energy_above_hull_meV_per_atom": 42}, "notes_on_the_results": {"notes": ["By their coarse meshes of k-points, the list's energies can be several meV off.", "The polarisation is averaged over about 0.1 eV, and is negative since it favours the minority spin.", "The magnetic order is undecided, since the lowest states are too close to rank with confidence. One of them has opposed spins and no net moment, and the values are for another.", "This is the lowest state found from seven collinear starts. The list's distances and energies, per Pt, are from rougher runs with fewer k-points, on the structure relaxed from parallel spins. With the two compared states relaxed and with the full k-points, the best other state lies 2.1 meV per Pt higher.", "The ground state's Fermi level lies about 0.4 eV below a gap of about 2.4 eV, with 1 hole between them for every 12 atoms. The majority spin has a gap of 2.81 eV, with the Fermi level within 0.05 eV of its lower edge.", "Spin–orbit coupling takes the ground state's density of states at the Fermi level from 0.35 to 0.51 per eV per atom. So large a change may come from a sharp peak, and is then unreliable."]}}